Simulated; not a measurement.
{"formula": "C13H18N4S", "space_group": "P-1", "property": "electric field gradients and quadrupole couplings", "method": {"name": "r²SCAN+rVV10", "program": "dft", "known_error": "In our tests on 74 crystals, 83 quadrupole couplings of various elements lay typically 10% from the measured ones, and within 25% four times in five, though small ones can be far off."}, "notes": ["The gradients are for atoms at rest. Vzz is the tensor's principal value of largest size. A coupling is the size of eQVzz/h, for the isotope's tabulated quadrupole moment Q (Stone, IAEA, INDC(NDS)-0833, 2021). A site's number counts its element's sites in the structure's order.", "Our tests had no ²H, and no ¹⁴N in a molecule. Where water or a CH₃, NH₃ or NH₄ group turns, a measured coupling is an average, and can be far smaller.", "The remaining notes are on the crystal's structure and ground state.", "In a crystal of molecules, the gap in r²SCAN+rVV10 was typically 35 to 45% narrower than by G₀W₀ in our tests."], "caution": "Some of these results are doubtful; see the notes after them.", "values": {"sites": {"C1": {"Vzz_1e21_V_per_m2": 2.33, "asymmetry": 0.26}, "C2": {"Vzz_1e21_V_per_m2": 2.11, "asymmetry": 0.47}, "C3": {"Vzz_1e21_V_per_m2": 2.73, "asymmetry": 0.37}, "C4": {"Vzz_1e21_V_per_m2": 2.87, "asymmetry": 0.34}, "C5": {"Vzz_1e21_V_per_m2": 3.18, "asymmetry": 0.33}, "C6": {"Vzz_1e21_V_per_m2": 0.77, "asymmetry": 0.27}, "C7": {"Vzz_1e21_V_per_m2": -1.49, "asymmetry": 0.87}, "C8": {"Vzz_1e21_V_per_m2": 0.67, "asymmetry": 0.74}, "C9": {"Vzz_1e21_V_per_m2": 4.2, "asymmetry": 0.13}, "C10": {"Vzz_1e21_V_per_m2": -1.63, "asymmetry": 0.4}, "C11": {"Vzz_1e21_V_per_m2": 0.69, "asymmetry": 0.17}, "C12": {"Vzz_1e21_V_per_m2": 3.76, "asymmetry": 0.26}, "C13": {"Vzz_1e21_V_per_m2": 1.12, "asymmetry": 0.22}, "H1": {"Vzz_1e21_V_per_m2": 2.86, "asymmetry": 0.08, "isotope": "2H", "quadrupole_coupling_size_MHz": 0.198, "highest_NQR_line_MHz": 0.152}, "H2": {"Vzz_1e21_V_per_m2": 2.84, "asymmetry": 0.04, "isotope": "2H", "quadrupole_coupling_size_MHz": 0.196, "highest_NQR_line_MHz": 0.149}, "H3": {"Vzz_1e21_V_per_m2": 2.9, "asymmetry": 0.09, "isotope": "2H", "quadrupole_coupling_size_MHz": 0.2, "highest_NQR_line_MHz": 0.155}, "H4": {"Vzz_1e21_V_per_m2": 2.82, "asymmetry": 0.04, "isotope": "2H", "quadrupole_coupling_size_MHz": 0.195, "highest_NQR_line_MHz": 0.148}, "H5": {"Vzz_1e21_V_per_m2": 2.7, "asymmetry": 0.02, "isotope": "2H", "quadrupole_coupling_size_MHz": 0.187, "highest_NQR_line_MHz": 0.141}, "H6": {"Vzz_1e21_V_per_m2": 2.64, "asymmetry": 0.07, "isotope": "2H", "quadrupole_coupling_size_MHz": 0.183, "highest_NQR_line_MHz": 0.14}, "H7": {"Vzz_1e21_V_per_m2": 2.71, "asymmetry": 0.01, "isotope": "2H", "quadrupole_coupling_size_MHz": 0.187, "highest_NQR_line_MHz": 0.141}, "H8": {"Vzz_1e21_V_per_m2": 2.79, "asymmetry": 0.04, "isotope": "2H", "quadrupole_coupling_size_MHz": 0.193, "highest_NQR_line_MHz": 0.146}, "H9": {"Vzz_1e21_V_per_m2": 2.82, "asymmetry": 0.04, "isotope": "2H", "quadrupole_coupling_size_MHz": 0.195, "highest_NQR_line_MHz": 0.148}, "H10": {"Vzz_1e21_V_per_m2": 2.79, "asymmetry": 0.08, "isotope": "2H", "quadrupole_coupling_size_MHz": 0.193, "highest_NQR_line_MHz": 0.149}, "H11": {"Vzz_1e21_V_per_m2": 2.67, "asymmetry": 0.08, "isotope": "2H", "quadrupole_coupling_size_MHz": 0.185, "highest_NQR_line_MHz": 0.142}, "H12": {"Vzz_1e21_V_per_m2": 2.8, "asymmetry": 0.02, "isotope": "2H", "quadrupole_coupling_size_MHz": 0.193, "highest_NQR_line_MHz": 0.146}, "H13": {"Vzz_1e21_V_per_m2": 2.73, "asymmetry": 0.02, "isotope": "2H", "quadrupole_coupling_size_MHz": 0.189, "highest_NQR_line_MHz": 0.143}, "H14": {"Vzz_1e21_V_per_m2": 2.82, "asymmetry": 0.04, "isotope": "2H", "quadrupole_coupling_size_MHz": 0.195, "highest_NQR_line_MHz": 0.148}, "H15": {"Vzz_1e21_V_per_m2": 2.79, "asymmetry": 0.03, "isotope": "2H", "quadrupole_coupling_size_MHz": 0.193, "highest_NQR_line_MHz": 0.146}, "H16": {"Vzz_1e21_V_per_m2": 2.64, "asymmetry": 0.07, "isotope": "2H", "quadrupole_coupling_size_MHz": 0.182, "highest_NQR_line_MHz": 0.14}, "H17": {"Vzz_1e21_V_per_m2": 2.81, "asymmetry": 0.04, "isotope": "2H", "quadrupole_coupling_size_MHz": 0.194, "highest_NQR_line_MHz": 0.148}, "H18": {"Vzz_1e21_V_per_m2": 2.84, "asymmetry": 0.04, "isotope": "2H", "quadrupole_coupling_size_MHz": 0.196, "highest_NQR_line_MHz": 0.149}, "N1": {"Vzz_1e21_V_per_m2": -6.68, "asymmetry": 0.61, "Vzz_axis": "at 90° to its shortest bond (to N)", "isotope": "14N", "quadrupole_coupling_size_MHz": 3.3, "highest_NQR_line_MHz": 2.98}, "N2": {"Vzz_1e21_V_per_m2": -6.95, "asymmetry": 0.57, "Vzz_axis": "at 89° to its shortest bond (to N)", "isotope": "14N", "quadrupole_coupling_size_MHz": 3.44, "highest_NQR_line_MHz": 3.06}, "N3": {"Vzz_1e21_V_per_m2": -8.7, "asymmetry": 0.71, "Vzz_axis": "at 47° to its shortest bond (to N)", "isotope": "14N", "quadrupole_coupling_size_MHz": 4.3, "highest_NQR_line_MHz": 3.99}, "N4": {"Vzz_1e21_V_per_m2": -9.01, "asymmetry": 0.66, "Vzz_axis": "at 47° to its shortest bond (to N)", "isotope": "14N", "quadrupole_coupling_size_MHz": 4.45, "highest_NQR_line_MHz": 4.07}, "S": {"Vzz_1e21_V_per_m2": 22.3, "asymmetry": 0.57, "isotope": "33S", "quadrupole_coupling_size_MHz": 37.4, "highest_NQR_line_MHz": 19.7}}}, "structure": {"cell": {"a": 7.474, "b": 8.677, "c": 11.246, "alpha": 84.07, "beta": 78.96, "gamma": 65.69}, "sites": [["C", "2i", 0.0381, 0.4925, 0.3114], ["C", "2i", 0.0584, 0.7288, 0.3889], ["C", "2i", 0.1061, 0.159, 0.6613], ["C", "2i", 0.1303, 0.4008, 0.7373], ["C", "2i", 0.1338, 0.5548, 0.3763], ["C", "2i", 0.1636, 0.9729, 0.649], ["C", "2i", 0.2034, 0.2247, 0.7241], ["C", "2i", 0.2315, 0.4786, 0.8007], ["C", "2i", 0.276, 0.7284, 0.0974], ["C", "2i", 0.2941, 0.9704, 0.9598], ["C", "2i", 0.3117, 0.4396, 0.4314], ["C", "2i", 0.3966, 0.1141, 0.7696], ["C", "2i", 0.4256, 0.939, 0.3327], ["H", "2i", 0.0937, 0.357, 0.3001], ["H", "2i", 0.0859, 0.9544, 0.5826], ["H", "2i", 0.1302, 0.7799, 0.4398], ["H", "2i", 0.1568, 0.6161, 0.7969], ["H", "2i", 0.1186, 0.9169, 0.7352], ["H", "2i", 0.1228, 0.744, 0.0999], ["H", "2i", 0.2296, 0.438, 0.8963], ["H", "2i", 0.2945, 0.3245, 0.4694], ["H", "2i", 0.3227, 0.901, 0.6216], ["H", "2i", 0.2814, 0.7937, 0.1733], ["H", "2i", 0.3736, 0.5949, 0.1004], ["H", "2i", 0.3871, 0.4449, 0.7591], ["H", "2i", 0.2874, 1.0118, 0.2974], ["H", "2i", 0.3329, 0.5019, 0.5038], ["H", "2i", 0.4467, 0.4009, 0.3633], ["H", "2i", 0.4203, 0.1872, 0.8339], ["H", "2i", 0.4186, 0.8241, 0.3786], ["H", "2i", 0.4409, 1.0141, 0.399], ["N", "2i", 0.3416, 0.8032, 0.9863], ["N", "2i", 0.3882, 0.9669, 0.8429], ["N", "2i", 0.4596, 0.7081, 0.8914], ["N", "2i", 0.4892, 0.807, 0.8054], ["S", "2i", 0.1639, 0.1359, 0.048]], "relaxed_in": "r²SCAN+rVV10", "starting_structure": "a measured one from the Crystallography Open Database"}, "ground_state": {"method": "r²SCAN+rVV10", "program": "dft", "energy_above_hull_meV_per_atom": 190, "magnetic_order": "none"}, "notes_on_the_results": {"notes": ["By Löwdin's projections, N2's p orbital along the axis of Vzz holds 1.47 electrons, and the two across it 1.14 each on average; N3's p orbital along the axis of Vzz holds 1.46 electrons, and the two across it 1.05 each on average; N4's p orbital along the axis of Vzz holds 1.46 electrons, and the two across it 1.05 each on average. These counts move charge from anions to cations, so they compare only between sites with like neighbours, and to about 0.03 electron. In our tests such counts followed large changes of a gradient, but not always those of about 10%.", "Where the asymmetry is near 1, Vzz's sign and axis say little.", "The remaining notes are on the crystal's structure and ground state.", "Its volume ends 9% smaller than in the measured structure from which it began. The calculation leaves out thermal and zero-point expansion."]}, "run_times": {"this_property": ["r²SCAN+rVV10 single point with electric field gradients (72 atoms, 75 k-points): 31 s on 16 vCPUs (AMD EPYC).", "r²SCAN+rVV10 single point (72 atoms, 75 k-points): 51 s on 16 vCPUs (AMD EPYC).", "Together these used 22 vCPU-minutes."]}}